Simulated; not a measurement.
{"formula": "ZrH2S", "space_group": "R3m", "property": "electric field gradients and quadrupole couplings", "method": {"name": "r²SCAN", "program": "dft", "known_error": "In our tests on 74 crystals, 83 quadrupole couplings of various elements lay typically 10% from the measured ones, and within 25% four times in five, though small ones can be far off."}, "notes": ["The gradients are for atoms at rest. Vzz is the tensor's principal value of largest size. A coupling is the size of eQVzz/h, for the isotope's tabulated quadrupole moment Q (Stone, IAEA, INDC(NDS)-0833, 2021). A site's number counts its element's sites in the structure's order.", "Our tests had no ²H."], "caution": "The crystal's structure or ground state is in some doubt; see the notes after the results.", "structure": {"cell": {"a": 3.459, "c": 13.136}, "sites": [["Zr", "3a", 0, 0, 0], ["H", "3a", 0, 0, 0.3092], ["H", "3a", 0, 0, 0.607], ["S", "3a", 0, 0, 0.7952]], "relaxed_in": "r²SCAN", "starting_structure": "a guess, made by putting other elements into another crystal's structure, and relaxing or resizing it with learned potentials"}, "values": {"sites": {"Zr": {"Vzz_1e21_V_per_m2": 1.09, "asymmetry": 0.0, "isotope": "91Zr", "quadrupole_coupling_size_MHz": 4.62, "highest_NQR_line_MHz": 1.39}, "H1": {"Vzz_1e21_V_per_m2": -0.71, "asymmetry": 0.0, "isotope": "2H", "quadrupole_coupling_size_MHz": 0.049, "highest_NQR_line_MHz": 0.037}, "H2": {"Vzz_1e21_V_per_m2": -0.32, "asymmetry": 0.0, "isotope": "2H", "quadrupole_coupling_size_MHz": 0.022, "highest_NQR_line_MHz": 0.017}, "S": {"Vzz_1e21_V_per_m2": 2.51, "asymmetry": 0.0, "Vzz_axis": "along c (along its bonds to H and Zr)", "isotope": "33S", "quadrupole_coupling_size_MHz": 4.21, "highest_NQR_line_MHz": 2.1}}}, "ground_state": {"method": "r²SCAN", "program": "dft", "energy_above_hull_meV_per_atom": 0, "magnetic_order": "none"}, "notes_on_the_results": {"notes": ["By Löwdin's projections, S's p orbital along the axis of Vzz holds 1.50 electrons, and the two across it 1.56 each on average. These counts move charge from anions to cations, so they compare only between sites with like neighbours, and to about 0.03 electron. In our tests an imbalance of under 0.2 electron followed the gradient poorly.", "The remaining notes are on the crystal's structure and ground state.", "In r²SCAN, a gap as narrow as this crystal's is often half the real one, or less."]}, "run_times": {"this_property": ["r²SCAN single point with electric field gradients (4 atoms, 1,024 k-points): 6 s on 4 vCPUs (Intel Xeon).", "r²SCAN single point (4 atoms, 1,024 k-points): 7 s on 4 vCPUs (Intel Xeon).", "Together these used 52 vCPU-seconds."]}}